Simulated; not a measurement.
{"formula": "NiPtCu", "space_group": "I4mm", "property": "optical response and colour of a metal", "method": {"name": "r²SCAN", "program": "dft", "known_error": "In our tests on 21 metals, its reflectance near 633 nm missed the measured one by 4 percentage points in the median, but by 19 to 28 in copper, TiN and AuAl₂, and in an earlier test by 38 in VN."}, "notes": ["The spectrum is that of independent particles, without local fields or spin–orbit coupling. The free electrons' damping isn't calculated, but taken as 0.1 eV. The transitions between bands are smeared by 0.1 eV, and their lifetimes, which would smooth peaks and dips, are left out.", "A reflectance is a flat surface's at normal incidence, and the colour is that of its mirror reflection in daylight. They and ε are means over polarisations. The film is free-standing and has that mean ε, and the sunlight is AM1.5G. The sphere is far smaller than the wavelength, and a value for a range is a mean over photon energy.", "r²SCAN puts the filled d bands of Cu too high, so any transitions from them begin too low, in a true metal by some tenths of an eV. These are the figures of the magnetic order that is given, and can change much with that order. The plasma energy and colour can be far off if the moments are false.", "The lowest plasmon is taken as the first energy at which ε₁ rises through zero with an ε₂ under 2, or under 5 if that zero is sharp.", "The remaining notes are on the crystal's structure and ground state.", "r²SCAN can give a metal moments that are too large, or that the real one lacks, and can choose the wrong order."], "caution": "The crystal's structure or ground state is in some doubt; see the notes after the results.", "values": {"unscreened_plasma_energy_of_free_electrons_eV": 6.23, "least_unscreened_plasma_energy_over_polarisations_eV": 5.98, "polarisation_of_plasmon_and_onset": "none, as they are those of the mean ε", "lowest_plasmon_eV": null, "interband_onset_eV": null, "reflectance_percent": {"450 nm": 58, "550 nm": 69, "633 nm": 68, "650 nm": 68}, "permittivity_at_633_nm": {"ε1": -13, "ε2": 23}, "interband_ε2": {"0.5 eV": 80, "0.75 eV": 53, "1 eV": 46, "1.25 eV": 35, "1.5 eV": 27, "2 eV": 22, "3 eV": 11, "5 eV": 5.2}, "plasmonic_quality_−ε1/ε2_at_633_nm": 0.55, "colour_CIELAB": {"L*": 86, "a*": -2, "b*": 7, "C*": 7}, "sunlight_absorbed_by_an_opaque_piece_percent": 29, "daylight_through_a_10_nm_film_percent": 22, "width_of_hyperbolic_range_eV": 0.0, "absorption_of_a_small_sphere_in_water_um2_per_um3": {"400 to 700 nm": 16, "700 to 1350 nm": 3.5}, "mean_interband_ε2_from_800_to_2500_nm": 45}, "structure": {"cell": {"a": 2.7, "c": 10.342}, "sites": [["Ni", "2a", 0, 0, 0], ["Pt", "2a", 0, 0, 0.3311], ["Cu", "2a", 0, 0, 0.6541]], "relaxed_in": "r²SCAN", "starting_structure": "a calculated one from the Alexandria database"}, "ground_state": {"method": "r²SCAN", "program": "dft", "energy_above_hull_meV_per_atom": 87, "magnetic_order": "ferromagnetic", "kind_of_order_is_decided_in_this_method": false}, "notes_on_the_results": {"notes": ["The free electrons' plasma energy is 6.23 eV (6.4 across c and 6.0 along c). The mean ε₁ first rises through zero at 5.85 eV, but with an ε₂ of 4.3 that is too damped to count as a plasmon. With such a loss a zero counts only if its width is under a fifth of its energy, and this one's width is 4.06 eV. The mean ε has no plasmon up to 24 eV.", "Up to 8 eV, the mean ε₂ of the transitions between bands has a local peak of 6.2 at 6.5 eV. It is already over 1 at 0.3 eV, the lowest energy that is looked at, so no onset is given.", "At 633 nm, depending on the polarisation, it reflects 69% across c and 66% along c, a contrast of 3 points.", "The absorption of a small sphere of it in water has no strong, clear peak between 0.5 and 5 eV, but rises to 93 μm² per μm³ by 5 eV. The sphere's plasmon needs ε₁ near −3.5 and a small ε₂.", "From 5.83 eV to 5.92 eV, ε₁ is negative for one polarisation and positive for another, and that is the widest of several such stretches. But to count as hyperbolic it has to be larger in size than ε₂ in both, and no such range is 0.05 eV wide. Within that stretch it comes nearest at 5.86 eV, where ε is 0.07 + 4.3i across c and −0.08 + 4.5i along c.", "The remaining notes are on the crystal's structure and ground state.", "The magnetic order is undecided, since the lowest states are too close to rank with confidence."]}, "run_times": {"this_property": ["r²SCAN single point with independent-particle optics (3 atoms, 6,400 k-points, 3,200-point k-mesh for the optics, 53 bands, k·p interpolation between the k-points, spin-polarised): 5.7 min on 4 vCPUs (Intel Xeon)."]}}